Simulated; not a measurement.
{"formula": "V3Te4", "space_group": "C2/m", "property": "magnetic ground state among collinear orders", "method": {"name": "r²SCAN", "program": "dft", "known_error": "On metals of V to Ni other than oxides and halides in our tests, it told rightly whether a magnet has a net moment or is an antiferromagnet in 82 of 96, made strong magnets' net moments 14% too large on average, and gave moments to 13 of 22 that have no magnetic order. Its competing phases and elements may have used any of our builds. Put on one zero, their energies agreed within 0.13 meV per atom in nine of ten, but about one magnetic run in fifty ended in another state."}, "notes": ["The moments are spins alone, and a site's is that within a sphere whose radius is about 0.4 of its atom's shortest bond.", "A label such as V1 counts that element's sites, in the structure's order.", "The values with spin–orbit coupling rest on a further run, with no atom moved and the spins started along c. All the others leave it out.", "The polarisation is averaged over about 0.1 eV.", "Moments that are too large can reverse the polarisation's sign, as they do in iron.", "In our tests r²SCAN made most magnetic metals' net moments too large, a few by over half. A weak moment can be several times too large, and even a large one may not be real.", "r²SCAN's large moments on V made several metals' volumes over 5% too large in our tests."], "caution": "Some of these results are doubtful; see the notes after them.", "structure": {"cell": {"a": 14.365, "b": 3.998, "c": 6.931, "beta": 120.4}, "sites": [["V", "2a", 0, 0, 0], ["V", "4i", 0.2571, 0, 0.2268], ["Te", "4i", 0.1134, 0, 0.7749], ["Te", "4i", 0.3647, 0, 0.7042]], "relaxed_in": "r²SCAN", "starting_structure": "a calculated one from the Alexandria database"}, "values": {"magnetic_order": "ferromagnetic", "kind_of_order_is_decided_in_this_method": false, "net_moment_μB_per_formula_unit": 7.01, "magnetisation_T": 0.48, "site_moments_μB": {"V1": 2.31, "V2": 2.25, "Te1": -0.15, "Te2": -0.14}, "spin_polarisation_at_fermi_level_percent": 98, "with_spin_orbit": {"sizes_of_spin_moments_μB": {"V": 2.27, "Te": 0.14}, "net_spin_moment_μB_per_formula_unit": 7.06}, "without_it_on_the_same_k_points": {"sizes_of_spin_moments_μB": {"V": 2.27, "Te": 0.15}, "net_spin_moment_μB_per_formula_unit": 7.01}, "list_of_orders": [{"order": "parallel spins", "energy_meV_per_magnetic_atom": 0}, {"order": "spins opposed in none of the V1–V2 pairs at 3.20 Å, 1/4 of the V2–V2 pairs at 3.64 Å and none at 6.03 Å", "energy_meV_per_magnetic_atom": 15.4}, {"order": "spins opposed in none of the V1–V2 pairs at 3.20 Å, half of the V2–V2 pairs at 3.64 Å and all at 6.03 Å", "energy_meV_per_magnetic_atom": 19.2}, {"order": "spins opposed in all of the V1–V2 pairs at 3.20 Å, none of the V2–V2 pairs at 3.64 Å and none at 6.03 Å", "energy_meV_per_magnetic_atom": 32}]}, "ground_state": {"method": "r²SCAN", "program": "dft", "energy_above_hull_meV_per_atom": 0}, "notes_on_the_results": {"notes": ["By their coarse meshes of k-points, the list's energies can be several meV off.", "The crystal's relaxation moved far from the starting structure.", "Learned potentials relaxed some other structures of this formula and put them higher, and DFT didn't calculate them, so one may still be lower.", "The magnetic order is undecided, since the lowest states are too close to rank with confidence. One of them has opposed spins and no net moment, and the values are for another.", "This is the lowest state found from 20 collinear starts. The list's distances and energies, per V, are from rougher runs with fewer k-points, on the structure relaxed from parallel spins. With the two compared states relaxed and with the full k-points, the best other state of short period (spins opposed in none of the V1–V2 pairs at 3.20 Å, half of V2–V2 at 3.64 Å and all at 6.03 Å) lies 1.0 meV per V higher. An order that turns over less often, as with two layers up and two down, or unevenly, as with one spin in four, lies closer to parallel spins, at +0.8 meV per V with the full k-points, but isn't counted as the best other state. The list leaves out further states, from +24 up.", "The best other state, which lay at +19.2 meV per V in the rougher runs, has relaxed into a structure that differs from the ground state's by a strain of up to 2.6% and shifts of up to 0.08 Å. A start with parallel spins that is relaxed from there reaches no clearly lower form."]}}